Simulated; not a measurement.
{"formula": "La3YCo", "space_group": "C2/m", "property": "electric field gradients and quadrupole couplings", "method": {"name": "r²SCAN", "program": "dft", "known_error": "In our tests on 74 crystals, 83 quadrupole couplings of various elements lay typically 10% from the measured ones, and within 25% four times in five, though small ones can be far off."}, "notes": ["The gradients are for atoms at rest. Vzz is the tensor's principal value of largest size. A coupling is the size of eQVzz/h, for the isotope's tabulated quadrupole moment Q (Stone, IAEA, INDC(NDS)-0833, 2021). A site's number counts its element's sites in the structure's order.", "The remaining notes are on the crystal's structure and ground state.", "The crystal's structure is within 0.1 Å of space group Immm.", "r²SCAN puts the magnetic metals Cr, Fe and Co too low in energy beside many of their compounds, so one that has been made can seem unstable, most of all where that element is among its competing phases."], "caution": "Some of these results are doubtful; see the notes after them.", "structure": {"cell": {"a": 11.1, "b": 10.341, "c": 7.642, "beta": 133.42}, "sites": [["La", "4i", 0.2023, 0, 0.2063], ["La", "8j", 0.0012, 0.2612, 0.7288], ["Y", "4i", 0.2812, 0, 0.7811], ["Co", "4i", 0.4982, 0, 0.3004]], "relaxed_in": "r²SCAN", "starting_structure": "a calculated one from the Alexandria database"}, "values": {"sites": {"La1": {"Vzz_1e21_V_per_m2": 7.69, "asymmetry": 0.17, "isotope": "139La", "quadrupole_coupling_size_MHz": 38.3, "highest_NQR_line_MHz": 8.18}, "La2": {"Vzz_1e21_V_per_m2": 7.76, "asymmetry": 0.43, "isotope": "139La", "quadrupole_coupling_size_MHz": 38.6, "highest_NQR_line_MHz": 8.12}, "Y": {"Vzz_1e21_V_per_m2": 5.5, "asymmetry": 0.6}, "Co": {"Vzz_1e21_V_per_m2": 13.4, "asymmetry": 0.1, "Vzz_axis": "along b (towards a neighbouring La)", "isotope": "59Co", "quadrupole_coupling_size_MHz": 136, "highest_NQR_line_MHz": 29.2}}}, "ground_state": {"method": "r²SCAN", "program": "dft", "energy_above_hull_meV_per_atom": 46, "magnetic_order": "none"}, "notes_on_the_results": {"notes": ["By Löwdin's projections, Co's d orbitals hold 7.94 electrons, and dxy + dx²−y² − (dxz + dyz)/2 − dz² is +0.08, with z along the axis of Vzz. These counts move charge from anions to cations, so they compare only between sites with like neighbours, and to about 0.03 electron. A positive imbalance makes Vzz more positive, but uneven p orbitals, which aren't counted, often outweigh it.", "At La1, La2 and Y, a coarser mesh of k-points may change the gradient by up to a quarter, or by 0.04 × 10²¹ V/m² where it is small.", "The remaining notes are on the crystal's structure and ground state.", "The crystal's relaxation moved far from the starting structure."]}, "run_times": {"this_property": ["r²SCAN single point with electric field gradients, 2 runs (10 atoms): 22 s (576 k-points) and 65 s (11×11×11 k-mesh) on 16 vCPUs.", "r²SCAN single point (10 atoms, 294 k-points): 17 s on 16 vCPUs (AMD EPYC).", "Together these used 28 vCPU-minutes."]}}